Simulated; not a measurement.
{"formula": "V13Fe2", "space_group": "P-1", "property": "plasma frequency and Fermi velocity", "method": {"name": "r²SCAN", "program": "The DFT code and BoltzTraP2 26.3.1", "known_error": "In our tests on 28 metals, its plasma frequencies missed the measured ones by 13% in the median and were mostly too high, most of all in the magnets Fe and FeSn, at 1.7 and 2.6 times the measured."}, "notes": ["BoltzTraP2 interpolated the bands from 12170 irreducible k-points. The sums over the Fermi surface are at 300 K, without spin–orbit coupling. The plasma frequency is Drude's, unscreened. All electrons are taken to have one mean free path λ, which isn't calculated. Correlations that make electrons heavier are left out.", "These are the figures of the magnetic order that is given, and can change much with that order.", "The remaining notes are on the crystal's structure and ground state.", "r²SCAN puts the magnetic metals Cr, Fe and Co too low in energy beside many of their compounds, so one that has been made can seem unstable, most of all where that element is among its competing phases.", "r²SCAN can give a metal moments that are too large, or that the real one lacks, and can choose the wrong order."], "caution": "Some of these results are doubtful; see the notes after them.", "structure": {"cell": {"a": 4.903, "b": 6.585, "c": 6.607, "alpha": 66.2, "beta": 82.08, "gamma": 81.65}, "sites": [["V", "1a", 0, 0, 0], ["V", "2i", 0.0666, 0.7313, 0.3999], ["V", "2i", 0.1955, 0.2054, 0.1972], ["V", "2i", 0.2688, 0.9358, 0.5994], ["V", "2i", 0.3268, 0.6652, -0.0005], ["V", "2i", 0.4102, 0.4028, 0.3932], ["V", "2i", 0.4642, 0.1364, 0.8002], ["Fe", "2i", 0.1337, 0.4671, 0.7988]], "relaxed_in": "r²SCAN", "starting_structure": "a calculated one from the Alexandria database"}, "values": {"plasma_frequency_eV": 4.27, "rms_fermi_velocity_1e5_m_per_s": 3.05, "resistivity_times_mean_free_path_1e-16_ohm_m2": 9.56, "lowest_plasma_frequency_eV": 3.98, "highest_plasma_frequency_eV": 4.62, "resistivity_times_mean_free_path_along_best_axis_1e-16_ohm_m2": 8.43, "resistivity_times_mean_free_path_along_worst_axis_1e-16_ohm_m2": 10.8, "spin_polarisation_of_current_percent": 39}, "ground_state": {"method": "r²SCAN", "program": "dft", "energy_above_hull_meV_per_atom": 6, "magnetic_order": "ferrimagnetic"}, "notes_on_the_results": {"notes": ["The plasma frequency is 4.62 eV at 13° from the normal to the ac plane, 4.18 at 15° from [10−1] and 3.98 at 20° from a, with a root mean square of 4.27.", "The resistivity times λ is 8.43 × 10⁻¹⁶ Ω m² at 13° from the normal to the ac plane, 9.79 at 15° from [10−1] and 10.8 at 20° from a, with a harmonic mean of 9.56.", "The mean plasma frequency is 3.55 eV for the majority spin and 2.37 eV for the minority spin, which add in squares. In these sums the two spins have 0.39 and 0.57 states per eV and atom, with root-mean-square velocities of 3.99 and 2.19 × 10⁵ m/s. With one relaxation time, the current's spin polarisation is 39%, in favour of the majority spin.", "These figures aren't quite converged: between the two densest k-meshes that were used, the lowest, the middle and the highest plasma frequency differ by 0.18, 0.13 and 0.14 eV, and their root mean square by 3%."]}, "run_times": {"this_property": ["r²SCAN single point with band energies, 47 runs (15 atoms, 480 k-points, spin-polarised): from 63 s (bands at 451 k-points) to 4.1 min (bands at 459 k-points) on 16 vCPUs, summing to 80 min.", "BoltzTraP2, band interpolation and Boltzmann transport, 3 runs (15 atoms, 27 bands): from 8 s (212 irreducible k-points) to 18 s (1,483 irreducible k-points) on 4 vCPUs (AMD EPYC), summing to 34 s.", "BoltzTraP2, band interpolation and Boltzmann transport, 2 runs (15 atoms, 27 bands): 92 s (4,132 irreducible k-points) and 7.0 min (12,170 irreducible k-points) on 32 vCPUs (AMD EPYC).", "Together these used 26 vCPU-hours."]}}